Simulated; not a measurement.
{"formula": "In3GaN4", "space_group": "Cm", "property": "surface energy and band edges", "of": {"face": "(1 1 -1)", "terminations": ["InGaN2, with In2N2 at 0.99 Å beneath it as cut", "In2N2, with InGaN2 at 0.99 Å beneath it as cut"]}, "method": {"name": "r²SCAN on a slab, with HSE06 for the band edges that are marked so", "program": "dft", "known_error": "In our tests on ten faces, ionisation energies were on average 0.4 eV off in HSE06 and 0.8 in r²SCAN, and up to 1.1 and 1.7 too low (MgO), and seven faces' affinities 0.3 and 0.4 eV off on average, and up to 0.9 and 1.2; the surface energy is untested."}, "notes": ["The band edges are the crystal's own, and leave out the face's states in the gap, which either side may hold.", "The cut breaks 7.7 In–N (2.12 to 2.16 Å) and 2.6 Ga–N (2.04 Å) bonds per nm², for the two new faces together.", "The slab's two sides differ, so its energy and stress are their means, and any pair of numbers is in the order of the terminations.", "The slab is bare and stoichiometric. A learned potential (PET-OMat) chose its cut and starting positions, from which r²SCAN relaxed it, with its middle held. A reconstruction may have been missed."], "caution": "Some of these results are doubtful; see the notes after them.", "values": {"mean_surface_energy_J_per_m2": 1.42, "ionisation_energy_eV": [5.74, 4.93], "electron_affinity_eV": [5.41, 4.6], "ionisation_energy_hse06_eV": [6.13, 5.25], "electron_affinity_hse06_eV": [5.12, 4.23], "filled_surface_states_above_valence_top_eV": 0.14, "mean_tensile_surface_stress_averaged_over_directions_N_per_m": -0.9, "outer_atoms_move_out_from_slab_middle_A": [{"In": -0.24, "N": {"least": -0.02, "greatest": 0.18}, "Ga": -0.49}, {"N": {"least": -0.27, "greatest": -0.01}, "In": -0.17}]}, "structure": {"cell": {"a": 12.681, "b": 3.449, "c": 5.992, "beta": 117.93}, "sites": [["In", "2a", 0, 0, 0], ["In", "2a", 0.2441, 0, 0.9068], ["In", "2a", 0.4888, 0, 0.4893], ["Ga", "2a", 0.7457, 0, 0.4176], ["N", "2a", 0.1947, 0, 0.2137], ["N", "2a", 0.4337, 0, 0.0975], ["N", "2a", 0.6827, 0, 0.6624], ["N", "2a", 0.9213, 0, 0.5933]], "relaxed_in": "r²SCAN", "starting_structure": "an ordered model of a disordered alloy, made by putting other elements into a structure from the Materials Project or the Crystallography Open Database and relaxing it with the learned potential PET-OMat", "slab": {"atoms": 48, "thickness_A": 17.9, "surface_cell": {"a": 6.57, "b": 6.59, "gamma": 116.6}}}, "ground_state": {"method": "r²SCAN", "program": "dft", "energy_above_hull_meV_per_atom": 47, "magnetic_order": "none"}, "notes_on_the_results": {"notes": ["The surface stress isn't converged with thickness: a thinner slab gives -0.6 N/m.", "The remaining notes are on the crystal's structure and ground state.", "Another structure of this formula, one from the Materials Project in space group P6_3mc, lies 26 meV per atom below the crystal.", "In r²SCAN, a gap as narrow as this crystal's is often half the real one, or less."]}, "run_times": {"this_property": ["The learned potential PET-OMat, first guess at the structure, which DFT may not use (8 atoms): 6 s on 4 vCPUs (AMD EPYC).", "The learned potential PET-OMat, screening and relaxations of candidate slabs, 4 runs (at most 128 atoms): from 57 s (1 face) to 4.7 min (14 faces) on 16 vCPUs, summing to 7.8 min.", "r²SCAN single point, 27 runs: from 13 s (16 atoms, 150 k-points) to 4.1 min (64 atoms, 72 k-points, cell with vacuum) on 16 vCPUs (AMD EPYC), summing to 33 min.", "r²SCAN single point, 6 runs: from 19 s (8 atoms, 270 k-points) to 63 s (32 atoms, 25 k-points, cell with vacuum) on 4 vCPUs, summing to 2.9 min.", "r²SCAN relaxation in a fixed cell (32 atoms, 16 k-points, cell with vacuum, 4 steps): 99 s on 4 vCPUs (Intel Xeon 6975P-C).", "r²SCAN relaxation in a fixed cell, 7 runs (cell with vacuum): from 24 s (24 atoms, 28 k-points, 5 steps) to 3.3 min (64 atoms, 36 k-points, 6 steps) on 16 vCPUs (AMD EPYC), summing to 9.0 min.", "r²SCAN single point with band energies (48 atoms, 25 k-points, bands at 20 k-points, cell with vacuum): 62 s on 16 vCPUs (AMD EPYC).", "r²SCAN single point with band energies, 2 runs (8 atoms, bands at 1 k-point): 8 s (135 k-points) and 8 s (225 k-points) on 4 vCPUs (AMD EPYC).", "HSE06 single point (8 atoms, 135 k-points): 16 s on 16 vCPUs (AMD EPYC).", "HSE06 single point, 3 runs (cell with vacuum): from 7.2 min (32 atoms, 9 k-points) to 42 min (48 atoms, 12 k-points) on 16 vCPUs (AMD EPYC), summing to 64 min.", "Together these used 31 vCPU-hours.", "These runs were for 6 cuts of its faces together."]}}